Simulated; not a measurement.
{"formula": "CsFe2S3", "space_group": "Cmcm", "property": "electronic permittivity and Born charges", "method": {"name": "HSE06 perturbation theory, with the ions held, on the structure from r²SCAN+rVV10, in its magnetic order and averaged over that order's domains", "program": "dft", "known_error": "In our tests of HSE06 on 15 magnetic insulators, beside four in which it gave no value or didn't finish, the electronic permittivity was typically 6% from the measured one, and no crystal's mean error was much over 10%, except in two compounds of Eu, whose values were 20 and 51% too high."}, "notes": ["The indices and the reflectance, at normal incidence, hold well below the gap and above the vibrations, and the polarisability is by Clausius and Mossotti's relation. A single permittivity is a mean over directions, and the single index and the reflectance follow from the mean electronic permittivity. The principal indices are listed lowest first, and the birefringence is their spread.", "Tensors have x along a and y in the plane of a and b, and a Born tensor is that of the atom at its site's listed position, with a row for each direction of the field. An element's sites are numbered in the structure's order.", "The structure's stability wasn't tested in HSE06.", "The remaining notes are on the crystal's structure and ground state.", "Without a U, the gap in r²SCAN+rVV10 of a compound with moments on an open d shell can be several times too narrow.", "r²SCAN+rVV10 can choose the wrong magnetic order, or give one to a crystal that really has none."], "caution": "Some of these results are doubtful; see the notes after them.", "structure": {"cell": {"a": 9.443, "b": 11.457, "c": 5.501}, "sites": [["Cs", "4c", 0, 0.1656, 0.25], ["Fe", "8e", 0.3594, 0, 0], ["S", "4c", 0, 0.614, 0.25], ["S", "8g", 0.2325, 0.8918, 0.25]], "relaxed_in": "r²SCAN+rVV10", "starting_structure": "a measured one from the Crystallography Open Database"}, "values": {"electronic_permittivity": 5.27, "refractive_index": 2.3, "principal_refractive_indices": [1.949, 2.327, 2.569], "birefringence": 0.619, "reflectance_below_the_gap": 0.155, "electronic_polarisability_Å3_per_formula_unit": 20.9, "electronic_permittivity_tensor": [[5.42, 0, 0], [0, 3.8, 0], [0, 0, 6.6]], "born_charges_e": [{"site": "Cs", "mean": 1.5, "tensor": [[1.73, 0, 0], [0, 1.46, 0], [0, 0, 1.32]]}, {"site": "Fe", "mean": 1.29, "tensor": [[0.49, 0, 0], [0, 0.8, -0.45], [0, -0.57, 2.59]]}, {"site": "S1", "mean": -0.72, "tensor": [[0.66, 0, 0], [0, -0.68, 0], [0, 0, -2.13]]}, {"site": "S2", "mean": -1.68, "tensor": [[-1.69, -1.15, 0], [-0.56, -1.18, 0], [0, 0, -2.18]]}]}, "ground_state": {"method": "r²SCAN+rVV10", "program": "dft", "energy_above_hull_meV_per_atom": 0, "magnetic_order": "antiferromagnetic"}, "notes_on_the_results": {"notes": ["Where the gap without exact exchange is narrow or closed, as it is here, HSE06's electronic permittivity can be far off."]}, "run_times": {"this_property": ["HSE06 single point (24 atoms, 18 k-points, spin-polarised): 82 s on 16 vCPUs (AMD EPYC).", "HSE06 DFPT permittivity and Born charges with their ground state (24 atoms, 18 k-points, further k-points of its own for the field's response, spin-polarised): 11 min on 32 vCPUs (AMD EPYC).", "Together these used 6.5 vCPU-hours."]}}